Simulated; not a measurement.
{"material": "amorphous Sb₁₃Te₄₉S₃₈", "family": "selector and phase-change alloys", "design": {"base": "Te", "second": "Sb", "second_percent": 13, "third": "S", "third_percent": 38, "fourth": null, "fourth_percent": 0}, "nominal_atomic_percent": {"S": 38.0, "Sb": 13.0, "Te": 49.0}, "method": "One cell of this glass. A learned potential (a NEP) made a melt of about 100 atoms at 1400 K. The DFT code then cooled it on r²SCAN+rVV10's own forces, from 1200 to 300 K at 14 K/ps under 0.3 GPa, at Γ, with large-core PAW datasets, a cutoff of 300 eV, a smearing of 0.15 eV, steps of 7 fs and a loose convergence of the electrons. It then relaxed the atoms and the volume at 0 K, with its usual datasets. One cell's values scatter about the glass's. The load was chosen to bring six trial glasses near their measured densities when a learned potential cooled them. So fast a quench leaves more disorder than a real glass has, and the composition may really crystallise or unmix. The DFT code calculated the cells in r²SCAN+rVV10 at Γ, without spin. A cell counts as relaxed if no force is over 0.15 eV/Å. A learned potential proposes how the ions follow a strain or a field, and directions in which it slides are pinned. That can leave one cell's modulus a fifth too high. The moduli are Voigt's averages, an upper bound. Neighbours are counted within 0.4 Å of the sum of their covalent radii but not across four-membered rings, and their means are over the atoms. The mean bond length averages each kind of bond's median. The formation energy is from the elements' crystals, in the same build and at the same cutoff but on their own k-meshes, with no correction. The electrons' responses are plain r²SCAN's. ε∞ and the Born charges are by perturbation theory, on a shifted 2×2×2 mesh. The spectrum is the DFT code's, of independent electrons on a 2×2×2 mesh, with the empty bands raised by HSE06's shift. Tauc's line is fitted where α is 100,000 to 400,000 per cm. The index is at 1550 nm, from that spectrum alone. The index leaves out the defects' absorption, below the Tauc gap or under 0.25 eV in r²SCAN. From that cut up to the foot of the range of Tauc's fit, or to 0.2 eV above the cut if that is higher, ε₂ is capped by a curve of Tauc's form, (1 − cut/E)², which is scaled to meet the spectrum there, so that ε₂ falls to zero with no step. That shape is a choice. The cut, and the share of ε₂ that the cap keeps, are the whole glass's. A nearly gapless cell's index can be a fifth from the others'. In plain r²SCAN this cell's gap is 0.32 eV at Γ, but 0.13 eV on the spectrum's mesh, so a gap at Γ overstates its band gap.", "check_against_measurements": "None of these values has been checked against measurements.", "atoms_in_the_cell": {"S": 39, "Sb": 14, "Te": 50}, "density_g_per_cm3": 4.802, "youngs_modulus_gpa": null, "mean_coordination": 2.272, "mean_bond_length_angstrom": 2.585, "formation_energy_ev_per_atom": 0.03, "refractive_index": 3.646, "tauc_gap_ev": 0.926, "bulk_modulus_gpa": null, "shear_modulus_gpa": null, "hse06_gap_between_levels_at_gamma_ev": 0.471, "failures": ["It gave no response to a field. Its gap in r²SCAN is under 0.25 eV, at Γ or on a 2×2×2 mesh, which is too narrow for a response to a field."], "structure_relaxed_by_dft": {"cubic_cell_side_angstrom": 14.779, "positions_angstrom": {"S": [[12.217, 12.472, 8.145], [3.777, 7.897, 8.291], [0.41, 0.574, 1.285], [1.416, 4.031, 8.514], [7.605, 14.499, 4.503], [9.034, 14.136, 8.157], [13.361, 13.599, 4.819], [5.629, 8.456, 11.609], [11.687, 12.369, 13.553], [9.255, 8.503, 1.924], [5.127, 10.065, 6.02], [1.454, 1.26, 4.569], [3.51, 0.202, 1.377], [8.095, 7.25, 4.894], [11.189, 2.779, 1.881], [13.148, 9.095, 7.627], [6.286, 0.506, 10.219], [1.979, 4.907, 6.731], [4.341, 12.683, 8.488], [0.047, 0.352, 7.97], [2.999, 6.269, 0.624], [0.503, 8.534, 1.245], [13.49, 8.755, 4.305], [14.738, 7.642, 9.838], [5.499, 8.579, 2.419], [11.822, 1.16, 9.737], [3.472, 11.064, 2.86], [13.194, 8.691, 12.857], [9.413, 14.227, 1.105], [9.637, 4.94, 6.652], [1.737, 10.155, 7.496], [3.846, 13.422, 4.987], [7.577, 7.906, 11.511], [1.145, 10.886, 13.218], [3.48, 1.233, 7.703], [7.522, 11.1, 9.389], [13.722, 3.541, 5.934], [6.6, 5.71, 9.149], [0.812, 6.54, 6.442]], "Sb": [[8.425, 12.023, 0.779], [11.908, 14.21, 0.674], [7.385, 12.464, 7.364], [5.744, 10.649, 3.742], [1.972, 14.079, 3.179], [14.647, 2.215, 2.968], [3.035, 8.641, 6.03], [4.299, 11.189, 0.473], [7.933, 1.441, 13.762], [12.608, 14.642, 7.016], [3.901, 0.004, 9.803], [13.395, 9.74, 10.086], [1.073, 6.295, 2.133], [7.366, 6.99, 2.528]], "Te": [[3.518, 3.006, 11.519], [5.022, 0.444, 5.973], [2.141, 12.813, 14.368], [5.277, 3.808, 0.508], [5.343, 3.808, 8.236], [0.783, 11.801, 6.018], [9.496, 12.827, 3.975], [4.409, 6.632, 12.674], [9.402, 8.569, 8.505], [13.591, 5.796, 4.944], [11.085, 6.835, 7.072], [7.21, 3.92, 12.496], [3.577, 3.551, 2.714], [9.286, 10.834, 6.021], [7.439, 2.445, 1.579], [14.356, 13.65, 11.742], [2.693, 5.437, 10.544], [9.305, 5.314, 13.777], [14.533, 6.902, 12.122], [10.13, 0.234, 11.119], [10.179, 4.662, 10.574], [0.698, 9.892, 3.568], [13.521, 3.944, 8.325], [12.046, 1.014, 3.465], [10.673, 3.196, 8.191], [5.084, 11.151, 10.164], [0.826, 13.222, 9.268], [8.73, 1.691, 5.268], [8.238, 12.265, 12.686], [10.37, 7.936, 4.293], [12.755, 11.01, 6.249], [6.082, 7.506, 7.646], [8.367, 7.927, 13.877], [14.367, 1.59, 11.752], [10.936, 8.639, 10.831], [2.41, 8.32, 14.153], [11.933, 6.516, 1.009], [4.539, 5.673, 4.256], [10.893, 4.93, 3.101], [10.754, 1.721, 13.437], [2.077, 10.649, 10.98], [10.969, 10.675, 0.292], [5.576, 13.7, 1.173], [6.219, 3.909, 5.64], [12.677, 4.592, 11.683], [5.492, 12.726, 12.684], [14.079, 4.985, 0.282], [7.621, 1.353, 8.287], [12.186, 11.89, 2.553], [1.719, 2.202, 13.459]]}}, "notes_on_the_results": {"why_null": "Values of youngs_modulus_gpa, bulk_modulus_gpa and shear_modulus_gpa that aren't known to be sound are left out."}, "run_times": ["melt and quench on a learned NEP in LAMMPS, and an anneal on PET-MAD-S 1.6, of which only 4 hot melts are used here, 6 runs (97 to 103 atoms): 1,410 to 1,556 s each on 4 vCPUs (AMD EPYC).", "r²SCAN+rVV10 dynamics in the DFT code, for one of a quench's four stages, 16 runs (97 to 103 atoms): 243 to 414 s each on one H100.", "r²SCAN+rVV10 relaxation, 4 runs (97 to 103 atoms): 110 to 148 s each on 8 vCPUs (AMD EPYC, Intel Xeon).", "r²SCAN optical spectrum and HSE06 levels in the DFT code, 4 runs (97 to 103 atoms): 110 to 342 s each on 16 vCPUs (AMD EPYC, Intel Xeon).", "r²SCAN+rVV10 elastic constants in the DFT code, with the ions' moves proposed by the learned potential PET-MAD-S 1.6, 4 runs (97 to 103 atoms): 241 to 528 s each on 16 vCPUs (AMD EPYC, Intel Xeon).", "r²SCAN response to a field in the DFT code, 2 runs (97 to 103 atoms): 28 to 33 s each on one H100.", "r²SCAN+rVV10 force constants in the DFT code, along moves proposed by the learned potential PET-MAD-S 1.6, 2 runs (97 to 103 atoms): 198 to 262 s each on 16 vCPUs (AMD EPYC, Intel Xeon)."]}